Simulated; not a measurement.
{"formula": "AgTaWO6", "space_group": "P-31c", "property": "band gap", "method": {"name": "HSE06, without phonons or spin–orbit coupling, but for the values that name the coupling", "program": "dft", "known_error": "In our tests on 25 oxides of early transition metals to which it gave 2 to 4 eV, HSE06 missed the measured gap, mostly an edge of absorption, by 0.4 eV on average, and was usually too wide."}, "notes": ["HSE06's band edges were sought on its k-mesh, at points where the ground state's bands lie at or near their edges, and where its own levels pointed to a narrower gap. So a place that symmetry doesn't fix is usually taken from those bands, and is only rough.", "The change that spin–orbit coupling makes to the gap is from HSE06 made self-consistent with it.", "Coordinates of k are in the reciprocal axes of the conventional cell."], "structure": {"cell": {"a": 5.239, "c": 10.028}, "sites": [["Ag", "2b", 0, 0, 0], ["Ta", "2c", "1/3", "2/3", 0.25], ["W", "2d", "2/3", "1/3", 0.25], ["O", "12i", 0.0089, 0.3867, 0.6428]], "relaxed_in": "r²SCAN", "starting_structure": "a calculated one from the Alexandria database"}, "values": {"band_gap_eV": 3.03, "gap_type": "indirect", "valence_top_at": "M", "conduction_bottom_at": "near k = (0.66, −0.33, 0.47)", "least_direct_gap_eV": 3.19, "least_direct_gap_at": "M", "band_gap_with_spin_orbit_eV": 2.94, "least_direct_gap_with_spin_orbit_eV": 3.12}, "ground_state": {"method": "r²SCAN", "program": "dft", "energy_above_hull_meV_per_atom": 73, "band_gap_eV": 1.95, "band_gap_with_spin_orbit_eV": 1.86, "magnetic_order": "none"}, "run_times": {"this_property": ["HSE06 single point with band energies, 2 runs (18 atoms): 14 s (32 k-points, bands at 1 k-point) and 26 s (48 k-points, bands at 4 k-points) on 16 vCPUs (AMD EPYC).", "HSE06+SOC single point with band energies (18 atoms, 32 k-points, bands at 1 k-point): 59 s on 32 vCPUs (AMD EPYC).", "Together these used 42 vCPU-minutes."]}}